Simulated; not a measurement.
{"formula": "SrMg3Pd", "space_group": "Pm-3m", "property": "orbital make-up of the electronic states", "method": {"name": "r²SCAN, with Löwdin's projections of the states", "program": "our DFT code", "known_error": "In our tests on 61 crystals, our DFT code and VASP agreed within 0.05 eV on a centre and 1 point on a share nine times in ten, but another choice of orbitals often changes a share by 10 to 60% of itself, and typically moves a centre by 0.1 eV, or by 0.3 for an early metal's d and 0.7 for a metal's p."}, "notes": ["Our DFT code projects the states on free atoms' orbitals, made orthogonal by Löwdin's method, and our own script averages over energy, so counts and shares are approximate."], "caution": "Some of these results are doubtful; see the notes after them.", "structure": {"cell": {"a": 5.108}, "sites": [["Sr", "1a", 0, 0, 0], ["Mg", "3c", 0, 0.5, 0.5], ["Pd", "1b", 0.5, 0.5, 0.5]], "relaxed_in": "r²SCAN", "starting_structure": "a calculated one from the Alexandria database"}, "values": {"filled_shells": null, "shares_at_the_fermi_level_percent": null}, "ground_state": {"method": "r²SCAN", "program": "our DFT code", "energy_above_hull_meV_per_atom": 73, "magnetic_order": "ferromagnetic"}, "notes_on_the_results": {"notes": ["A run for this analysis departs from the ground state's: a moment differs by 0.36 μB. So one of the two isn't converged, or they are in different states. For that reason its figures, which follow, don't count as the crystal's values. Filled states per atom, of the shells that this analysis covers, with their centre, and in brackets their mean energies around the 10% and the 90% mark: Pd 4d, 9.8 electrons at −3.47 eV (−3.82 to −3.11). Energies are from the Fermi level, and states are counted down to −12 eV. A shell may have gaps between its marks, and a little weight in a distant band can pull either one far out.", "A run for this analysis departs from the ground state's: a moment differs by 0.36 μB. So one of the two isn't converged, or they are in different states. For that reason its figures, which follow, don't count as the crystal's values. States at the Fermi level, per eV and per atom of each element: Sr 4d 1.308 and Pd 4d 0.137. So the states there are 43% Sr 4d, 5% Pd 4d and 53% in other orbitals. The d shell of Sr is wide enough to take in part of its neighbours' states, so its share can be too high. All the states, of both spins, per eV and atom: 0.610 at the Fermi level. Below it they average 0.586 over 0.3 eV and 0.395 over 1.5 eV, and above it 0.547 and 0.441. Within 1.5 eV of the Fermi level, and averaged over about 0.1 eV, that density is highest (0.82) at +0.35 eV, and stays above half of that from −0.62 to +0.68 eV. It is lowest (0.27) at +1.05 eV.", "The remaining notes are on the crystal's structure and ground state.", "DFT often gives a metal weak moments that the real one lacks, so this one's may not be real."]}, "run_times": {"this_property": ["Our DFT code, r²SCAN single point with density of states, 8 runs (5 atoms, 13×13×13 k-mesh for the density of states, spin-polarised): from 56 s (7×7×7 k-mesh) to 2.0 min (11×11×11 k-mesh) on 4 vCPUs (Intel Xeon), summing to 11 min.", "Of these, the runs added for the analysis of the shells (methods run: r²SCAN) used 22 vCPU-minutes.", "Of these, the runs added for the analysis of the Fermi level (methods run: r²SCAN) used 23 vCPU-minutes.", "A calculation may also rest on runs that weren't added for it."]}}